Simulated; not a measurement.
{"formula": "CuRhO2", "space_group": "R-3m", "property": "point defect", "of": {"defect": "interstitial O"}, "method": {"name": "r²SCAN supercell at one k-point, searched from several starting structures in PBEsol, corrected for its size, and set against HSE06's band edges", "program": "VASP 6.6.1, with our DFT code for the band edges and the permittivity, and pydefect 0.10.1 for the correction"}, "notes": ["Charges from +2 to −2 were calculated, in a supercell of 72 atoms whose images lie 9.6 Å apart. There, at one mean-value k-point, away from Γ, VASP relaxed 17 defect structures with PBEsol, and then, with r²SCAN, the best at each charge that the defect held. A relaxation stops, often at its first step in the second functional, once it is predicted to gain under 4 meV more in the first or 8 meV in the second, and that gain is counted. One that runs out of steps may have up to 50 meV left. The size correction (after Kumagai and Oba) uses a static permittivity of 9.2 to 12.3 by axis.", "This method has missed carriers that trap themselves on low-spin Co in its oxides, so it may miss one on Rh here, and a level near a band edge may in truth be deeper.", "O₂ is taken as no richer than at 1000 K and 1 bar, and all else is at 0 K.", "Each charge's spin was chosen at a k-point that splits degenerate levels, and in PBEsol unless another came close there, so a higher one may be the true one. Only its likeliest places were calculated, so a lower one may have been missed. Only the nearest neighbours are listed, so longer bonds may be left out.", "The remaining notes are on the crystal's structure and ground state.", "r²SCAN puts Cu's and Ag's filled d levels too high, so such a compound's gap is typically 0.8 to 1.5 eV too narrow, and can close."], "caution": "Some of these results are doubtful; see the notes after them.", "structure": {"cell": {"a": 3.085, "c": 17.024}, "sites": [["Cu", "3a", 0, 0, 0], ["Rh", "3b", 0, 0, 0.5], ["O", "6c", 0, 0, 0.1072]], "relaxed_in": "r²SCAN", "starting_structure": "a measured one from the Crystallography Open Database"}, "values": {"host_band_gap_eV": 2.25, "stable_charges": [0], "further_charges_may_be_stable": true, "transition_levels": [], "formation_energy_with_fermi_level_at_valence_band_top_eV": {"0": 1.29}, "formation_energy_with_fermi_level_in_mid_gap_eV": 1.29, "growth_for_these_energies": {"favours_the_defect": "most", "chemical_potentials_from_elements_at_0_K_eV": {"O": -1.23}, "in_equilibrium_with": ["solid CuO from the Materials Project", "solid CuRh₂O₄ (structure by analogy)"]}, "opposite_growth": {"chemical_potentials_from_elements_at_0_K_eV": {"O": -1.6}, "in_equilibrium_with": ["elemental Cu", "elemental Rh"], "adds_to_formation_energy_eV": 0.37}, "unpaired_electrons": {"0": 2}}, "ground_state": {"method": "r²SCAN", "program": "our DFT code", "energy_above_hull_meV_per_atom": 0, "magnetic_order": "none"}, "notes_on_the_results": {"notes": ["Aligned by the mean electrostatic potential, HSE06's valence-band top lies 0.80 eV below r²SCAN's, and its conduction-band bottom 0.47 eV above r²SCAN's, whose gap is 0.98 eV with the supercell's settings. Unless it is said below, a deep level stays put while those edges move, so its depth changes by that edge's shift.", "It isn't clear whether one of its orbitals shifts with a band edge from r²SCAN to HSE06, which leaves its donor level (between 1.44 and 2.25 eV below the conduction-band bottom) and its acceptor level (between 1.79 and 2.25 eV above the valence-band top) unsettled.", "At a charge of −1, with one unpaired electron and 65% of the atoms' spin on two Cu and one O, it has 3 Cu at 1.85 to 1.93 Å. At a charge of 0, with two unpaired electrons and 73% of the atoms' spin on one O and three Cu, it has 3 Cu at 1.88 Å.", "From its element at 0 K, whatever else that would form, it costs 1.23 eV less.", "At a charge of −1 the defect can capture a hole from the valence-band top, which frees 1.79 eV. Its luminescence isn't settled, since its level (0/−1) turns on whether one of its orbitals moves with a band edge, which is in doubt, so these numbers are only for information. The atoms then move, by 1.1 amu^½ Å in mass-weighted distance, and give 0.08 eV to phonons, so the emission peaks at 1.72 eV. Of that relaxation, 0.02 eV is the correction for the cell's size, mostly for the ions' polarisation beyond it. The motion and its forces are only those within the cell. They relax too little within the cell for the phonons' energy to be told from noise, but by a classical estimate the band is 0.15 eV wide at half its height at 300 K. As it came, that energy is 47 meV, for a Huang–Rhys factor of 1.6, which is only for information. The two states' parabolas cross 9.5 eV up, which is the classical barrier to capture without light. Any error in HSE06's gap passes into these energies.", "These further numbers aren't settled. A state at a charge of +1 isn't counted, since a carrier is too loosely held for this method to be trusted on its energy. If it is counted, then by r²SCAN's own states, at +2, +1, 0, −1 and −2, (+1/0) lies 0.01 eV above the valence-band top. A carrier in a wide orbital is counted from its band edge there, and moves with it from r²SCAN to HSE06. The energy of so spread a hole depends on the cell. At its one k-point, the perfect crystal's highest filled level lies 0.14 eV below the valence-band top.", "The energy at a charge of −1 turns on whether one of its orbitals shifts with a band edge from r²SCAN to HSE06, so neither that nor its levels are settled. Whether a charge more negative than 0 is stable isn't known, since that turns on an energy that this method can't give.", "These numbers aren't settled, and are only for information. With the Fermi level at the valence-band top, the formation energy came out at 3.37 eV at a charge of +2, 3.08 eV at −1 and 6.26 eV at −2. Counted from the valence-band top, the runs put the level (0/−1) at 1.79 eV."], "on_the_method": {"known_error": "This sort of defect wasn't checked systematically, but donors' levels deeper than 0.1 eV were 0.4 eV from measured ones on average, and anion vacancies' 0.6 eV; formation energies were 0.5 eV off for Schottky and Frenkel pairs, nearly all in halides, and a like calculation of neutral oxygen vacancies was 0.8 eV off."}}, "run_times": {"this_property": ["Our DFT code, r²SCAN single point (4 atoms, 256 k-points): 4 s on 4 vCPUs (AMD EPYC).", "Our DFT code, HSE06 single point with band energies (4 atoms, 432 k-points, bands at 4 k-points): 44 s on 16 vCPUs (AMD EPYC).", "Our DFT code, r²SCAN single point with band energies (4 atoms, 400 k-points, bands at 4 k-points): 6 s on 4 vCPUs (AMD EPYC).", "Our DFT code, r²SCAN DFPT Γ-point phonons, permittivity and Born charges with their ground state (4 atoms, 500 k-points, further k-points of its own for the field's response): 29 s on 4 vCPUs (Intel Xeon Platinum 8488C).", "pydefect, finite-size charge corrections, 15 runs: 2 to 3 s each on 4 vCPUs (AMD EPYC), summing to 34 s.", "Its runs, timed or not, include those on the perfect crystal, and any on an element, but not those behind its hull of competing phases."]}}